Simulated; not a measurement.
{"material": "amorphous SiO₂/largely crystalline HfO₂ with an oxide layer of 75% Tb and 25% Pr", "family": "dipole layers between amorphous silica and largely crystalline hafnia", "design": {"dopant": "Pr", "codopant": "Tb", "share": 75}, "added_cations_1e14_per_cm2": {"Pr": 1.81, "Tb": 5.44}, "method": "Learned potentials made this structure. NEP89 quenched the two films, and PET-MAD relaxed them, and then, with every mass set to 25 u, melted the middle of the stack at 5000 K, held it at 3200 K for 4.5 ps, cooled it to 1400 K in 9 ps and then to 100 K, and relaxed it. r²SCAN in our DFT code at 500 eV (PAW, Γ point, dipole correction) then relaxed it for up to 12 steps, towards 0.12 eV/Å. Atoms tagged 0 stayed where the potentials put them, and those tagged 2 moved as one body. The undoped stacks' and crystalline oxides' values were calculated beforehand in our DFT code, with the same PAW files. A threshold shift is the vacuum step of a blank, which is the same stack with a layer of HfO₂, less this stack's. The learned potential is poor for open 4f shells, so it melted La in place of Pr, and only the DFT relaxation tells the two apart. There Pr is trivalent, with its 4f electrons held in the core, so their levels are left out of the gap. The learned potential is poor for open 4f shells, so it melted Y in place of Tb, and only the DFT relaxation tells the two apart. There Tb is trivalent, with its 4f electrons held in the core, so their levels are left out of the gap.", "check_against_measurements": "This method missed its check: for six elements, differences between mean shifts were 0.32 V off, where 0.25 was allowed and predicting no change gives 0.44. That supports a large change's direction, and not its size. The other quantities are unchecked. No measured shift was compared for Pr. No measured shift was compared for Tb.", "limits": "There is no silicon channel, gate metal or fixed charge, and the layer was put at the interface by hand. The potentials have no explicit long-range electrostatics. PET-MAD's energies favour large dipoles more than r²SCAN's do, so it probably exaggerates differences between layers. The slab's free faces can set its gap. The melt's height is fixed by an assumed volume for each oxide, which the added thickness mostly repeats.", "note": "This is one small glass. Its step scatters from glass to glass by 0.6 to 1.2 V, depending on the layer, so only the mean of many is a prediction. A state's shares are as our DFT code divides it among the atoms, and another division would give other shares.", "caution": "Some of these results are doubtful; see the notes after them.", "zero_of_the_shifts": "The blank only adds HfO₂ to HfO₂, which should shift nothing, yet its vacuum step lies 0.26 ± 0.05 V from that of the stack with no layer, for an unknown cause. So the zero of these shifts is unsure by about that much, and those from the blank were mostly more negative than the measured ones.", "threshold_shift_of_all_cells_V": {"mean": -0.464, "standard_error": 0.074, "cells": 128, "mean_from_the_stack_with_no_layer": -0.199}, "r2SCAN": {"vacuum_step_hafnia_less_silica_eV": -1.809, "slab_gap_eV": 3.734, "highest_filled_state_shares": {"O": 0.96, "Si": 0.03, "Hf": 0.0, "Tb": 0.0, "Pr": 0.01}, "lowest_empty_state_shares": {"O": 0.41, "Si": 0.0, "Hf": 0.58, "Tb": 0.01, "Pr": 0.01}, "threshold_shift_V": 0.348, "largest_force_left_eV_per_angstrom": 0.868, "dopants": {"Pr": {"effective_coordination_number": 4.0, "oxygen_bond_angstrom": 2.362, "share_of_its_oxygens_on_Si": 0.64, "share_of_its_oxygens_on_Hf": 0.45}, "Tb": {"effective_coordination_number": 5.38, "oxygen_bond_angstrom": 2.274, "share_of_its_oxygens_on_Si": 0.48, "share_of_its_oxygens_on_Hf": 0.6}}, "Si_O_Si_bridges": 41, "oxygens_on_one_Si": 14, "O_O_bonds": 0}, "structure_from_the_learned_potentials": {"cell_angstrom": [10.5, 10.5, 29.0], "elements": "O Si O O O O O O O O O O O Si Si Si O O Si Si O O O O Si Si O Si Si O Si O Si O O O O Si O Si Si O O O Si O O O O O Si O O O O O O O Si O Si O Si O O Si Si Si Si O O O Hf O O Hf Hf O O O O O O O O O O O O Hf O O O Hf O Hf O O O O O O Hf O Hf O O Hf Hf Hf O O Hf O O O Hf Hf O O O O Hf O Hf Hf O Hf O Hf O Hf O O Hf Hf O O O Hf O O O Hf O O O O O Tb O Pr O O Pr Tb Tb Tb O Tb O Tb O O", "tags": "01100111000100001100110111110001100100111000001010010110000111100011001111121122222111212221111211212221112211212222112211212122112221122211121211111111111111111111", "positions_angstrom": [[9.02, 7.674, 5.962], [8.641, 10.099, 11.718], [1.924, 10.11, 10.196], [6.569, 7.898, 8.571], [5.704, 0.952, 7.613], [4.885, 8.886, 12.238], [7.472, 9.776, 12.875], [2.827, 1.904, 9.134], [7.184, 9.766, 6.024], [5.627, 4.313, 5.395], [6.888, 3.154, 7.28], [1.062, 3.219, 10.397], [9.786, 10.264, 5.921], [10.114, 6.482, 6.3], [3.222, 9.884, 6.242], [6.782, 3.162, 5.652], [1.325, 4.019, 15.009], [3.689, 2.201, 16.436], [4.653, 4.762, 6.661], [9.652, 3.538, 5.936], [5.688, 6.192, 10.308], [1.066, 5.942, 10.519], [3.261, 10.345, 7.794], [5.98, 2.37, 9.684], [9.154, 7.37, 15.933], [2.469, 6.217, 9.71], [5.513, 10.176, 14.443], [0.268, 3.522, 13.898], [9.175, 4.836, 8.558], [6.327, 1.685, 5.161], [5.993, 0.391, 6.089], [6.519, 10.23, 9.586], [5.857, 10.071, 12.856], [0.166, 2.249, 5.794], [3.303, 5.57, 6.237], [0.052, 4.469, 12.522], [5.41, 5.811, 7.627], [2.508, 6.942, 6.654], [5.61, 0.829, 11.85], [5.871, 5.914, 11.892], [7.574, 9.051, 9.205], [2.224, 7.022, 8.246], [3.272, 8.268, 6.161], [9.987, 6.098, 7.892], [8.67, 9.215, 6.452], [1.891, 0.118, 5.62], [8.434, 8.894, 10.593], [4.352, 3.371, 7.498], [8.094, 1.048, 11.062], [10.084, 5.055, 5.489], [0.534, 0.724, 6.324], [9.449, 4.534, 10.138], [1.067, 7.062, 5.942], [6.929, 6.916, 12.699], [4.477, 6.395, 12.721], [8.748, 9.251, 8.073], [8.274, 3.358, 5.08], [9.363, 3.619, 7.519], [5.638, 2.512, 8.086], [3.1, 2.452, 11.676], [6.541, 1.068, 10.516], [3.23, 7.326, 10.639], [0.359, 4.543, 10.903], [4.597, 10.316, 5.521], [0.81, 0.624, 7.953], [6.348, 6.304, 8.827], [2.7, 3.066, 10.262], [3.692, 7.748, 12.131], [2.168, 0.381, 8.843], [7.698, 5.417, 8.822], [10.079, 10.224, 12.377], [3.115, 4.665, 9.743], [1.864, 2.109, 15.665], [8.956, 3.795, 18.275], [7.321, 6.182, 19.761], [1.968, 0.836, 23.487], [2.0, 10.346, 19.771], [7.16, 0.976, 20.024], [3.717, 7.235, 23.919], [3.717, 10.042, 23.86], [7.216, 10.044, 23.867], [7.219, 1.986, 23.918], [3.718, 4.793, 23.865], [7.174, 8.977, 20.209], [7.239, 3.68, 20.262], [3.674, 6.258, 19.934], [8.958, 4.84, 21.911], [9.065, 9.089, 18.252], [8.967, 7.561, 22.104], [8.967, 0.839, 23.49], [5.466, 10.088, 21.906], [5.437, 1.203, 18.143], [3.92, 8.156, 16.116], [5.438, 10.344, 19.799], [0.213, 3.713, 20.252], [1.968, 6.087, 23.492], [1.921, 3.733, 18.262], [5.487, 3.738, 18.336], [8.957, 10.088, 21.905], [0.227, 0.945, 20.047], [7.216, 4.795, 23.873], [5.467, 4.839, 21.91], [5.469, 0.838, 23.491], [6.878, 5.446, 15.088], [5.45, 5.176, 19.732], [3.709, 8.935, 20.159], [3.718, 1.983, 23.917], [0.219, 3.424, 22.392], [3.717, 2.506, 18.542], [1.943, 5.148, 19.703], [1.965, 4.835, 21.909], [8.924, 1.215, 18.299], [3.72, 8.673, 22.389], [1.969, 2.309, 22.1], [5.468, 7.56, 22.106], [1.965, 10.084, 21.904], [3.714, 7.689, 18.391], [8.942, 5.034, 19.871], [0.216, 10.043, 23.857], [0.219, 7.235, 23.917], [3.73, 1.013, 20.008], [0.283, 8.913, 20.195], [0.218, 8.672, 22.387], [2.518, 8.282, 13.104], [7.218, 3.429, 22.394], [8.928, 10.323, 19.833], [7.219, 7.237, 23.92], [3.719, 3.424, 22.391], [1.983, 1.257, 18.226], [0.247, 2.385, 18.624], [0.22, 1.984, 23.916], [8.966, 6.089, 23.495], [5.47, 2.311, 22.105], [0.073, 6.251, 19.74], [0.291, 7.831, 18.42], [5.469, 6.088, 23.495], [8.968, 2.312, 22.103], [0.217, 4.793, 23.863], [9.058, 6.533, 17.387], [7.122, 2.418, 18.571], [3.684, 3.762, 20.211], [1.968, 7.558, 22.102], [0.834, 1.997, 13.749], [7.217, 8.678, 22.391], [10.498, 8.292, 16.165], [0.087, 1.978, 16.543], [6.493, 4.48, 12.172], [9.2, 3.486, 14.377], [1.958, 6.578, 18.089], [8.404, 4.426, 16.193], [1.967, 9.081, 18.136], [8.817, 0.673, 16.025], [5.363, 6.52, 18.098], [9.388, 6.292, 14.778], [1.853, 0.438, 12.245], [5.972, 7.277, 14.709], [8.26, 5.197, 13.128], [4.491, 0.04, 16.297], [7.733, 8.22, 15.867], [7.164, 7.81, 18.295], [7.5, 2.348, 16.488], [2.019, 8.496, 15.218], [2.393, 0.141, 15.177], [5.314, 9.19, 18.096]]}, "structure_after_r2SCAN": {"cell_angstrom": [10.5, 10.5, 29.0], "elements": "O Si O O O O O O O O O O O Si Si Si O O Si Si O O O O Si Si O Si Si O Si O Si O O O O Si O Si Si O O O Si O O O O O Si O O O O O O O Si O Si O Si O O Si Si Si Si O O O Hf O O Hf Hf O O O O O O O O O O O O Hf O O O Hf O Hf O O O O O O Hf O Hf O O Hf Hf Hf O O Hf O O O Hf Hf O O O O Hf O Hf Hf O Hf O Hf O Hf O O Hf Hf O O O Hf O O O Hf O O O O O Tb O Pr O O Pr Tb Tb Tb O Tb O Tb O O", "tags": "01100111000100001100110111110001100100111000001010010110000111100011001111121122222111212221111211212221112211212222112211212122112221122211121211111111111111111111", "positions_angstrom": [[9.02, 7.674, 5.962], [8.668, 10.138, 11.697], [1.911, 10.094, 10.178], [6.569, 7.898, 8.571], [5.704, 0.952, 7.613], [4.921, 8.783, 12.167], [7.508, 9.774, 12.862], [2.829, 1.902, 9.087], [7.184, 9.766, 6.024], [5.627, 4.313, 5.395], [6.888, 3.154, 7.28], [1.074, 3.232, 10.338], [9.786, 10.264, 5.921], [10.114, 6.482, 6.3], [3.222, 9.884, 6.242], [6.782, 3.162, 5.652], [0.676, 3.912, 15.14], [3.573, 1.926, 16.119], [4.653, 4.762, 6.661], [9.652, 3.538, 5.936], [5.636, 6.213, 10.27], [1.056, 5.944, 10.482], [3.261, 10.345, 7.794], [5.988, 2.362, 9.677], [8.921, 6.906, 15.532], [2.465, 6.205, 9.678], [5.55, 10.246, 14.326], [0.155, 3.359, 13.693], [9.175, 4.836, 8.558], [6.327, 1.685, 5.161], [5.993, 0.391, 6.089], [6.544, 10.222, 9.56], [5.866, 9.968, 12.78], [0.166, 2.249, 5.794], [3.303, 5.57, 6.237], [0.042, 4.423, 12.452], [5.41, 5.811, 7.627], [2.508, 6.942, 6.654], [5.603, 0.737, 11.794], [5.624, 5.744, 11.807], [7.589, 9.042, 9.195], [2.224, 7.022, 8.246], [3.272, 8.268, 6.161], [9.987, 6.098, 7.892], [8.67, 9.215, 6.452], [1.891, 0.118, 5.62], [8.485, 8.938, 10.583], [4.352, 3.371, 7.498], [8.083, 1.075, 11.059], [10.084, 5.055, 5.489], [0.534, 0.724, 6.324], [9.427, 4.501, 10.134], [1.067, 7.062, 5.942], [6.722, 6.523, 12.76], [4.253, 6.292, 12.644], [8.748, 9.251, 8.073], [8.274, 3.358, 5.08], [9.363, 3.619, 7.519], [5.638, 2.512, 8.086], [3.146, 2.411, 11.603], [6.532, 1.052, 10.483], [3.24, 7.339, 10.544], [0.36, 4.542, 10.859], [4.597, 10.316, 5.521], [0.81, 0.624, 7.953], [6.348, 6.304, 8.827], [2.707, 3.054, 10.221], [3.657, 7.734, 12.044], [2.168, 0.381, 8.843], [7.698, 5.417, 8.822], [10.016, 10.342, 12.525], [3.126, 4.663, 9.733], [1.679, 1.963, 15.577], [8.795, 3.31, 17.94], [7.102, 5.75, 19.318], [1.766, 0.415, 23.044], [1.796, 9.877, 19.312], [6.953, 0.557, 19.611], [3.515, 6.814, 23.476], [3.514, 9.621, 23.417], [7.013, 9.622, 23.424], [7.016, 1.564, 23.475], [3.515, 4.371, 23.422], [6.943, 8.556, 19.799], [7.046, 3.259, 19.824], [3.524, 5.806, 19.432], [8.755, 4.418, 21.468], [8.874, 8.547, 17.942], [8.764, 7.139, 21.661], [8.764, 0.417, 23.047], [5.264, 9.666, 21.463], [5.252, 0.782, 17.756], [3.674, 7.753, 15.748], [5.253, 9.914, 19.382], [0.04, 3.267, 19.817], [1.765, 5.666, 23.049], [1.703, 3.262, 17.751], [5.276, 3.297, 17.949], [8.754, 9.666, 21.462], [0.02, 0.464, 19.635], [7.013, 4.373, 23.43], [5.264, 4.417, 21.467], [5.266, 0.416, 23.048], [6.856, 4.677, 14.875], [5.277, 4.743, 19.28], [3.476, 8.486, 19.705], [3.515, 1.562, 23.474], [0.016, 3.002, 21.949], [3.546, 2.079, 18.188], [1.746, 4.692, 19.228], [1.763, 4.413, 21.466], [8.695, 0.735, 17.869], [3.517, 8.251, 21.946], [1.766, 1.887, 21.657], [5.265, 7.138, 21.663], [1.762, 9.662, 21.461], [3.522, 7.252, 17.913], [8.746, 4.618, 19.457], [0.013, 9.621, 23.414], [0.016, 6.814, 23.474], [3.514, 0.558, 19.59], [0.177, 8.443, 19.764], [0.016, 8.25, 21.944], [2.458, 8.364, 12.902], [7.015, 3.007, 21.951], [8.695, 9.889, 19.389], [7.016, 6.815, 23.477], [3.516, 3.002, 21.948], [1.771, 0.824, 17.764], [-0.038, 1.882, 18.229], [0.017, 1.562, 23.473], [8.764, 5.668, 23.052], [5.267, 1.889, 21.662], [-0.109, 5.793, 19.324], [0.088, 7.37, 18.002], [5.266, 5.667, 23.052], [8.765, 1.89, 21.66], [0.014, 4.372, 23.42], [8.948, 6.048, 16.99], [6.958, 1.985, 18.105], [3.439, 3.344, 19.792], [1.765, 7.136, 21.659], [1.128, 2.075, 13.543], [7.015, 8.256, 21.948], [10.203, 7.897, 15.753], [-0.215, 1.603, 16.14], [6.023, 4.22, 11.948], [9.078, 2.86, 13.86], [1.767, 6.12, 17.663], [8.694, 3.947, 15.841], [1.763, 8.646, 17.608], [8.528, 0.535, 15.076], [5.166, 6.064, 17.48], [9.166, 5.854, 14.363], [2.002, 0.38, 12.24], [5.648, 6.393, 14.816], [7.939, 4.644, 12.848], [4.271, -0.275, 15.992], [7.429, 7.606, 15.556], [6.974, 7.389, 17.882], [7.339, 2.064, 16.061], [1.742, 8.334, 14.991], [2.182, -0.033, 14.928], [5.121, 8.754, 17.695]]}, "notes_on_the_results": {"known_limit": "Where our DFT code holds a lanthanide's 4f shell in the core, it uses pslibrary's PAW files with an added f projector. That projector was set by agreement with VASP, so a repeat in VASP isn't wholly independent. "}, "run_times": ["melt and quench of 2 cells with the learned potential PET-MAD, 64 runs (164 atoms): 2,642 to 5,636 s each on 4 vCPUs (AMD EPYC, Intel Xeon).", "r²SCAN relaxation in our DFT code, 128 runs (164 atoms): 145 to 1,518 s each on 16 vCPUs (AMD EPYC, Intel Xeon).", "HSE06 single point in our DFT code, 4 runs (164 atoms): 459 to 726 s each on 16 vCPUs (AMD EPYC)."]}